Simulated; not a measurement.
{"formula": "Na4LiPa3Te8", "space_group": "R-3m", "property": "relaxed structure and formation energy", "method": {"name": "r²SCAN+rVV10", "program": "dft", "known_error": "On compounds of Pa to Cm in our tests, with or without rVV10, it missed over 50 measured formation enthalpies by 0.07 to 0.08 eV per atom and 147 volumes by 2.2% on average. Its competing phases and elements may have used any of our builds. Put on one zero, their energies agreed within 0.13 meV per atom in nine of ten, but about one magnetic run in fifty ended in another state."}, "notes": ["A learned potential took the relaxation's first steps, and DFT finished it. No distortion of lower symmetry was looked for, except any that an order of spins or orbitals brings, so the crystal may be unstable against one.", "The values with spin–orbit coupling rest on a further run, with no atom moved and the spins started along c. All the others leave it out. With Pa to Cm we haven't tested the coupling's effect on the formation energy against measurement, and it can differ much between functionals and between programs.", "The hull is built from a list of measured and predicted phases of these elements, in the same method. Most of those were relaxed by a learned potential and then loosely by DFT, which in a few left the potential's cell as it was.", "In our tests the cohesive energies of Th to Cm missed by up to 1 eV per atom.", "The states at the Fermi level are averaged over about 0.1 eV.", "A label such as Na1 counts that element's sites, in the structure's order.", "The formation energy is relative to bcc Na, bcc Li, tetragonal Pa and trigonal Te.", "Our list of phases has no other structure of this formula, so none was compared.", "Few compounds of Pa have been made, so a missing competing phase is likelier than usual.", "A partly filled 5f shell has several states in r²SCAN, and a calculation can end in one that is up to 0.1 eV per atom above the lowest, with another gap and another ranking of the magnetic orders. In our tests, r²SCAN's volumes for metals with moments on uranium, plutonium or americium ran from 6% too small to 15% too large.", "Protactinium has no stable isotope, so this crystal is radioactive.", "DFT can miss strong correlation in the 5f bands of protactinium, so the real states at the Fermi level may be quite different.", "r²SCAN+rVV10 can give a metal moments that are too large, or that the real one lacks, and can choose the wrong order."], "caution": "Some of these results are doubtful; see the notes after them.", "structure": {"cell": {"a": 8.813, "c": 22.346}, "sites": [["Na", "3a", 0, 0, 0], ["Na", "9e", 0.5, 0, 0], ["Li", "3b", 0, 0, 0.5], ["Pa", "9d", 0.5, 0, 0.5], ["Te", "6c", 0, 0, 0.2478], ["Te", "18h", 0.1662, 0.8338, 0.5783]], "relaxed_in": "r²SCAN+rVV10", "before_relaxation": {"source": "a calculated one from the Alexandria database", "space_group": "R-3m", "cell": {"a": 8.811, "c": 22.75}, "sites": [["Na", "3a", 0, 0, 0], ["Na", "9e", 0.5, 0, 0], ["Li", "3b", 0, 0, 0.5], ["Pa", "9d", 0.5, 0, 0.5], ["Te", "6c", 0, 0, 0.2463], ["Te", "18h", 0.1662, 0.8338, 0.5769]]}}, "values": {"formation_energy_eV_per_atom": -1.114, "energy_above_hull_meV_per_atom": 24, "cohesive_energy_eV_per_atom": 4.04, "band_gap_eV": 0.0, "states_at_fermi_level_per_eV_per_atom": 0.46, "unenhanced_sommerfeld_coefficient_mJ_per_K2_per_mol_of_atoms": 1.09, "density_g_per_cm3": 6.01, "volume_Å3_per_atom": 31.32, "magnetic_order": "ferromagnetic", "kind_of_order_is_decided_in_this_method": false, "net_moment_μB_per_formula_unit": 4.0, "formation_energy_with_spin_orbit_eV_per_atom": -1.108, "band_gap_with_spin_orbit_eV": 0.0, "states_at_fermi_level_with_spin_orbit_per_eV_per_atom": 0.59, "dimensions_of_bonding": 3, "is_polar": false, "nearest_neighbours_Å": {"Li–Te": 3.08, "Pa–Te": 3.09, "Na–Te": 3.18}, "neighbours": {"Na1": "6 Te at 3.23 Å [NaTe₆ octahedron, angles 86 to 94°]", "Na2": "6 Te (2 at 3.18 and 4 at 3.22 Å) [NaTe₆ octahedron, angles 86 to 94°]", "Li": "6 Te at 3.08 Å [LiTe₆ octahedron]", "Pa": "6 Te (4 at 3.09 and 2 at 3.12 Å) [PaTe₆ octahedron]", "Te1": "3 Pa at 3.12 Å and 3 Na at 3.18 Å", "Te2": "1 Li at 3.08 Å, 2 Pa at 3.09 Å and 3 Na (2 at 3.22 and 1 at 3.23 Å)"}, "lowest_mixture_of_other_formulas": [{"formula": "Na2PaTe3", "space_group": "C2/m", "share_of_atoms": 0.75, "formation_energy_eV_per_atom": -1.164, "structure_is_from": "Alexandria"}, {"formula": "Pa7Te12", "space_group": "P-6", "share_of_atoms": 0.146, "formation_energy_eV_per_atom": -1.039, "structure_is_by_analogy": true}, {"formula": "Li2Te", "space_group": "Fm-3m", "share_of_atoms": 0.094, "formation_energy_eV_per_atom": -1.178, "structure_is_from": "the Materials Project"}, {"formula": "Pa7Te", "space_group": "Fm-3m", "share_of_atoms": 0.01, "formation_energy_eV_per_atom": -0.245, "structure_is_from": "Alexandria"}], "energy_above_that_mixture_meV_per_atom": 24}, "notes_on_the_results": {"notes": ["Through its 6 Te, Na1 shares edges with 6 Na and 6 Pa, and corners with 6 Li. Through its 6 Te, Na2 shares edges with 6 Na, 2 Li and 4 Pa, and corners with 6 Pa. Through its 6 Te, Li shares edges with 6 Na and 6 Pa, and corners with 6 Na. Through its 6 Te, Pa shares edges with 6 Na, 2 Li and 4 Pa, and corners with 6 Na.", "The moments on protactinium are the spins alone, without the orbital moment, which opposes the spin and is usually as large or larger. The real moments on protactinium, and their order, may be quite different, and in many such metals they vanish.", "The magnetic order is undecided, since the lowest states are too close to rank with confidence."]}, "run_times": {"relaxation_and_ground_state": ["The learned potential PET-MAD, first guess at the structure, which DFT may not use (16 atoms): 12 s on 4 vCPUs (AMD EPYC).", "r²SCAN+rVV10 single point, 2 runs (16 atoms): 24 s (98 k-points, light settings) and 36 s (25 k-points, spin-polarised) on 4 vCPUs (Intel Xeon).", "r²SCAN+rVV10 single point, 13 runs (spin-polarised): from 20 s (16 atoms, 98 k-points, light settings) to 6.5 min (64 atoms, 72 k-points) on 16 vCPUs, summing to 25 min.", "r²SCAN+rVV10 relaxation, 3 runs (spin-polarised, 5 steps): from 48 s (16 atoms, 108 k-points) to 2.7 min (32 atoms, 24 k-points) on 16 vCPUs (Intel Xeon), summing to 5.9 min.", "r²SCAN+rVV10 single point with band energies, 2 runs (16 atoms, 8×8×8 k-mesh, spin-polarised): 47 s (bands at 60 k-points) and 1.9 min (bands at 9 k-points) on 16 vCPUs.", "r²SCAN+rVV10 single point with density of states (16 atoms, 50 k-points, 400-point k-mesh for the density of states, spin-polarised): 31 s on 16 vCPUs (Intel Xeon).", "r²SCAN+rVV10+SOC single point with density of states (16 atoms, 50 k-points, 400-point k-mesh for the density of states): 69 s on 16 vCPUs (Intel Xeon).", "Together these used 9.5 vCPU-hours."]}}